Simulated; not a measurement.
{"series": "Capture at the levels of Ta_Cd in zinc-blende CdTe", "what_changes": "the charge", "about": "These values are gathered from the members' own records, and the series may have further members that aren't given here. A pair of members is compared in the methods that have both. The methods disagree on it if two put it in opposite orders, each by more than any stated margin, and it's otherwise too close to tell if one is within that margin. Signs are counted likewise. A percentage is null where the mean size is within the margin. Agreement between methods doesn't show that they're right.", "quantities": [{"quantity": "the level above the valence band, in eV", "methods_and_checks": ["DFT, in supercells of 120 to 224 sites, with the screened hybrid HSE06, r²SCAN with 1/ε∞ of exact exchange (DD-r²SCAN), the middle-range hybrid HISS and plain r²SCAN. Each has its own band edges and its own curves, along the line between the two charges' minima. A small v is a vacancy. HSE06's levels passed their lab check, missing 55 measured ones, mostly in Si, Ge and GaN, by 0.13 eV on average (10% of the gap), while HISS's and r²SCAN's failed it. HSE06's differences within a host missed by 0.14 eV, nearly their own mean size, its only three in oxides were about 0.4 eV too shallow, and no gate oxide or silicon nitride was checked."], "members": [{"member": "(+3/+2)", "HSE06": 0.21, "DD-r²SCAN": 0.28, "HISS": 0.17, "r²SCAN": 0.07}, {"member": "(+2/+1)", "HSE06": 0.48, "DD-r²SCAN": 0.52, "HISS": 0.47, "r²SCAN": 0.3}], "agreement": {"margin": 0.03, "all methods": {"on_each_member's_sign": {"disagree": 0}, "on_each_pair's_order": {"disagree": 0}}, "DD-r²SCAN against HSE06": {"on_each_member's_sign": {"disagree": 0}, "on_each_pair's_order": {"disagree": 0}, "mean_difference": 0.055, "mean_absolute_difference_as_percent_of_the_mean_size": 15.9, "mean_absolute_difference_in_changes_between_members_as_percent_of_their_mean_size": 11.1}, "HISS against HSE06": {"on_each_member's_sign": {"disagree": 0}, "on_each_pair's_order": {"disagree": 0}, "mean_difference": -0.025, "mean_absolute_difference_as_percent_of_the_mean_size": 7.2, "mean_absolute_difference_in_changes_between_members_as_percent_of_their_mean_size": 11.1}, "r²SCAN against HSE06": {"on_each_member's_sign": {"disagree": 0}, "on_each_pair's_order": {"disagree": 0}, "mean_difference": -0.16, "mean_absolute_difference_as_percent_of_the_mean_size": 46.4, "mean_absolute_difference_in_changes_between_members_as_percent_of_their_mean_size": 14.8}}}, {"quantity": "the mean of the two charges' relaxation energies, in eV", "methods_and_checks": ["DFT, in supercells of 120 to 224 sites, with the screened hybrid HSE06, r²SCAN with 1/ε∞ of exact exchange (DD-r²SCAN), the middle-range hybrid HISS and plain r²SCAN. Each has its own band edges and its own curves, along the line between the two charges' minima. A small v is a vacancy. These missed their lab check: 20 in HSE06, mostly in GaN, were too large by 0.17 eV on average (53% of their mean), as an offset and not a factor, though changes within a host were good to 28%."], "members": [{"member": "(+3/+2)", "HSE06": 0.28, "DD-r²SCAN": 0.29, "HISS": 0.34, "r²SCAN": 0.23}, {"member": "(+2/+1)", "HSE06": 0.25, "DD-r²SCAN": 0.25, "HISS": 0.29, "r²SCAN": 0.21}], "agreement": {"margin": 0.03, "all methods": {"on_each_member's_sign": {"disagree": 0}, "on_each_pair's_order": {"agree": 0, "disagree": 0}}, "DD-r²SCAN against HSE06": {"on_each_member's_sign": {"disagree": 0}, "on_each_pair's_order": {"agree": 0, "disagree": 0}, "mean_difference": 0.005, "mean_absolute_difference_as_percent_of_the_mean_size": 1.9, "mean_absolute_difference_in_changes_between_members_as_percent_of_their_mean_size": 33.3}, "HISS against HSE06": {"on_each_member's_sign": {"disagree": 0}, "on_each_pair's_order": {"agree": 0, "disagree": 0}, "mean_difference": 0.05, "mean_absolute_difference_as_percent_of_the_mean_size": 18.9, "mean_absolute_difference_in_changes_between_members_as_percent_of_their_mean_size": 66.7}, "r²SCAN against HSE06": {"on_each_member's_sign": {"disagree": 0}, "on_each_pair's_order": {"agree": 0, "disagree": 0}, "mean_difference": -0.045, "mean_absolute_difference_as_percent_of_the_mean_size": 17.0, "mean_absolute_difference_in_changes_between_members_as_percent_of_their_mean_size": 33.3}}}, {"quantity": "the classical barrier to capturing an electron, in eV, where the level is in the gap and the curves give one under 2.5", "methods_and_checks": ["DFT, in supercells of 120 to 224 sites, with the screened hybrid HSE06, r²SCAN with 1/ε∞ of exact exchange (DD-r²SCAN), the middle-range hybrid HISS and plain r²SCAN. Each has its own band edges and its own curves, along the line between the two charges' minima. A small v is a vacancy. These missed their lab check: half of 16 in HSE06 were 0.12 to 2.3 eV where the measured activation energy is under 0.09, so a high one doesn't show that the real capture is slow."], "members": [{"member": "(+3/+2)", "note": "HSE06's, DD-r²SCAN's and r²SCAN's rest on an extended curve."}, {"member": "(+2/+1)"}]}, {"quantity": "the classical barrier to capturing a hole, in eV, where the level is in the gap and the curves give one under 2.5", "methods_and_checks": ["DFT, in supercells of 120 to 224 sites, with the screened hybrid HSE06, r²SCAN with 1/ε∞ of exact exchange (DD-r²SCAN), the middle-range hybrid HISS and plain r²SCAN. Each has its own band edges and its own curves, along the line between the two charges' minima. A small v is a vacancy. These missed their lab check: half of 16 in HSE06 were 0.12 to 2.3 eV where the measured activation energy is under 0.09, so a high one doesn't show that the real capture is slow."], "members": [{"member": "(+3/+2)", "HSE06": 0.0, "DD-r²SCAN": 0.0, "HISS": 0.02, "r²SCAN": 0.03}, {"member": "(+2/+1)", "HSE06": 0.07, "DD-r²SCAN": 0.08, "HISS": 0.03, "r²SCAN": 0.01}], "agreement": {"margin": 0.03, "all methods": {"on_each_member's_sign": {"agree": 0, "disagree": 0}, "on_each_pair's_order": {"agree": 0, "disagree": 0}}, "DD-r²SCAN against HSE06": {"on_each_member's_sign": {"disagree": 0}, "on_each_pair's_order": {"disagree": 0}, "mean_difference": 0.005, "mean_absolute_difference_as_percent_of_the_mean_size": 14.3, "mean_absolute_difference_in_changes_between_members_as_percent_of_their_mean_size": 14.3}, "HISS against HSE06": {"on_each_member's_sign": {"agree": 0, "disagree": 0}, "on_each_pair's_order": {"agree": 0, "disagree": 0}, "mean_difference": -0.01, "mean_absolute_difference_as_percent_of_the_mean_size": 85.7, "mean_absolute_difference_in_changes_between_members_as_percent_of_their_mean_size": 85.7}, "r²SCAN against HSE06": {"on_each_member's_sign": {"agree": 0, "disagree": 0}, "on_each_pair's_order": {"agree": 0, "disagree": 0}, "mean_difference": -0.015, "mean_absolute_difference_as_percent_of_the_mean_size": 128.6, "mean_absolute_difference_in_changes_between_members_as_percent_of_their_mean_size": 128.6}}}]}